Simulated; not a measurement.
{"material": "Na₀.₅Ag₀.₅NbO₃/AgNbO₃ on LaGa₀.₇₅Sc₀.₂₅O₃(001)", "family": "junctions of perovskite oxides", "design": {"substrate": "LaGa0.75Sc0.25O3", "face": "001", "first": "Na0.5Ag0.5NbO3", "second": "AgNbO3"}, "junction": "Na₀.₅Ag₀.₅NbO₃/AgNbO₃ on LaGa₀.₇₅Sc₀.₂₅O₃(001)", "structure": "perovskite", "substrate": "LaGa₀.₇₅Sc₀.₂₅O₃", "face": "(001)", "method": {"program": "dft", "version": "0.2.0 for most permittivities and relaxations of superlattices", "settings": "PAW at 520 eV. Each layer is relaxed in r²SCAN as a strained bulk crystal. Its band edges are those of a dielectric-dependent hybrid, which is PBE0 with its share of exact exchange set once to the inverse of the layer's electronic permittivity in r²SCAN. r²SCAN adds the shifts from a finer k-mesh and from spin–orbit coupling. The potentials at the atoms of an r²SCAN superlattice line up the two layers, whose middles are held while the interfaces relax, and the barriers are the mean of its two interfaces'."}, "check_against_measurements": {"summary": "The barrier for holes was compared with five measured junctions (Schafranek et al., 2011; Treske et al., 2015; Baniecki et al., 2017; Kim et al., 2019; Hoffmann et al., 2026), which are too few for a verdict. Two of the five are photoemission values that their authors think 0.3 and 0.4 eV too small, and two more junctions were left out since laboratories disagree. Its mean error was 0.58 eV in a value, more than the measured values' mean size of 0.34 eV, and 0.43 eV in a change between two junctions, which beats predicting no change (0.73 eV) only through one of the five. Two barriers calculated as 1.1 eV were measured as 0.16 and 0.30 eV, and one calculated as −0.54 eV as 0.15 eV. HSE06, which hadn't been chosen beforehand, did better on the same five, with 0.37 eV in a value and 0.16 eV in a change. The barrier for electrons did worse than predicting no change, with a mean error of 1.2 eV on six junctions, whose values were derived from valence offsets and gaps, or from tunnelling fits that their authors call underestimates (Kim et al., 2017 and 2019; Cho et al., 2021). Alloys and the gaps are unchecked.", "properties": {"barrier for holes": {"bar": "missed, with too few cases, an error in a change of 0.43 eV, against a bar of 0.35 and 0.73 for predicting no change, and an error in a value of 0.58 eV, against a bar of 0.17", "least_change_taken_as_resolved": "0.75 eV"}}, "failed": {"barrier for electrons": "an error in a change of 0.83 eV, against a bar of 0.13 and 0.27 for predicting no change"}}, "warnings": "An alloy is one small ordered cell, the interfaces are undoped, and the atoms don't vibrate. Whether a layer could be grown, or would relax its strain, separate or take another structure, is untested. Each bulk layer keeps a centre of inversion, so a ferroelectric is calculated unpolarised. The superlattice's free planes can polarise. In five junctions with a titanate, barring their moves in the plane changed the r²SCAN line-up by up to 0.05 eV. Relaxed in the DFT code's r²SCAN, eleven alloys' lattice constants lay from 0.1% below to 0.8% above the interpolated ones, so an alloy's strains can be out by that much. Two B cations in equal amounts are in rock-salt order, whose gap may be far from a random alloy's. The layers share an AO plane at one interface and a BO₂ plane at the other, and the barriers are the mean of the two. Those planes leave no charge even where the cations' valences differ, so any electron gas is left out.", "definitions": "The barrier for electrons is the second layer's conduction edge less the first's, and that for holes is the first's valence edge less the second's. Of the four methods, the last is the result, and the only one that the check against measurements speaks of. The substrate only sets the lattice in the plane. Strain is positive under tension, against a lattice that in an alloy is interpolated linearly between calculated ones.", "barriers_from_the_first_layer_into_the_second_eV": {"r²SCAN": {"electrons": -0.065, "holes": -0.018}, "HSE06": {"electrons": -0.07, "holes": 0.002}, "dielectric-dependent hybrid": {"electrons": -0.105, "holes": -0.106}, "that hybrid with spin–orbit coupling": {"electrons": -0.105, "holes": -0.127}}, "calculated_alignment": "straddling (type I)", "layers": [{"material": "Na₀.₅Ag₀.₅NbO₃", "is_an_ordered_model_of_an_alloy": true, "strains_along_the_cell_vectors_in_the_plane_percent": [0.76, 0.76], "principal_strains_in_the_plane_percent": [0.76, 0.76], "strain_along_the_growth_percent": 0.05, "mean_bonds_A": {"Nb–O": 1.993}, "mean_B_O_B_angles_degrees": {"in the plane": 160.2, "across the plane": 160.0}, "electronic_permittivity_r2scan": 6.36, "share_of_exact_exchange": 0.157, "orbitals_of_the_edges_r2scan": {"valence": {"O 2p": 0.5, "Nb 4d": 0.011, "Ag 4d": 0.483}, "conduction": {"Nb 4d": 1.0}}, "gap_eV": {"r²SCAN": 1.672, "HSE06": 2.665, "dielectric-dependent hybrid": 2.612, "that hybrid with spin–orbit coupling": 2.55}, "structure_before_relaxing_A": {"symbols": ["O", "O", "O", "O", "O", "O", "O", "O", "O", "O", "O", "O", "Nb", "Nb", "Nb", "Nb", "Na", "Ag", "Na", "Ag"], "cell": [[5.565, 0.0, 0.0], [0.0, 5.565, 0.0], [0.0, 0.0, 7.775576]], "positions": [[1.252125, 1.530375, -0.194382], [4.034625, 1.252125, 0.194382], [1.530375, 4.312875, -0.194382], [4.312875, 4.034625, 0.194382], [0.278261, 0.0, 1.943894], [2.504239, 2.7825, 1.943894], [1.252125, 1.530375, 4.08217], [4.034625, 1.252125, 3.693406], [1.530375, 4.312875, 4.08217], [4.312875, 4.034625, 3.693406], [-0.278261, 0.0, 5.831682], [3.060761, 2.7825, 5.831682], [0.0, 0.0, 0.0], [2.7825, 2.7825, 0.0], [0.0, 0.0, 3.887788], [2.7825, 2.7825, 3.887788], [2.7825, 0.0, 1.943894], [0.0, 2.7825, 1.943894], [2.7825, 0.0, 5.831682], [0.0, 2.7825, 5.831682]]}, "structure_after_relaxing_A": {"symbols": ["O", "O", "O", "O", "O", "O", "O", "O", "O", "O", "O", "O", "Nb", "Nb", "Nb", "Nb", "Na", "Ag", "Na", "Ag"], "cell": [[5.565, 0.0, 0.0], [0.0, 5.565, 0.0], [0.0, 0.0, 7.814916]], "positions": [[1.236414, 1.546106, 7.478698], [3.970526, 1.188011, -0.001085], [1.594474, 4.376989, 7.816001], [4.328586, 4.018894, 0.336218], [0.211048, 0.271304, 1.953729], [2.512507, 2.569773, 1.953729], [1.236414, 1.546106, 4.243676], [3.970526, 1.188011, 3.908543], [1.594474, 4.376989, 3.906374], [4.328586, 4.018894, 3.57124], [5.353952, -0.271304, 5.861187], [3.052493, 2.995227, 5.861187], [-0.0, 0.0, -0.0], [2.7825, 2.7825, -0.0], [-0.0, 0.0, 3.907458], [2.7825, 2.7825, 3.907458], [2.802605, -0.019528, 1.953729], [0.031716, 2.751049, 1.953729], [2.762395, 0.019528, 5.861187], [-0.031716, 2.813951, 5.861187]]}}, {"material": "AgNbO₃", "is_an_ordered_model_of_an_alloy": false, "strains_along_the_cell_vectors_in_the_plane_percent": [0.18, 0.18], "principal_strains_in_the_plane_percent": [0.18, 0.18], "strain_along_the_growth_percent": -0.05, "mean_bonds_A": {"Nb–O": 1.994}, "mean_B_O_B_angles_degrees": {"in the plane": 160.7, "across the plane": 160.8}, "electronic_permittivity_r2scan": 7.08, "share_of_exact_exchange": 0.141, "orbitals_of_the_edges_r2scan": {"valence": {"O 2p": 0.44, "Ag 4d": 0.555}, "conduction": {"Nb 4d": 0.999}}, "gap_eV": {"r²SCAN": 1.589, "HSE06": 2.597, "dielectric-dependent hybrid": 2.401, "that hybrid with spin–orbit coupling": 2.317}, "structure_before_relaxing_A": {"symbols": ["O", "O", "O", "O", "O", "O", "O", "O", "O", "O", "O", "O", "Nb", "Nb", "Nb", "Nb", "Ag", "Ag", "Ag", "Ag"], "cell": [[5.565, 0.0, 0.0], [0.0, 5.565, 0.0], [0.0, 0.0, 7.847527]], "positions": [[1.252125, 1.530375, -0.196187], [4.034625, 1.252125, 0.196187], [1.530375, 4.312875, -0.196187], [4.312875, 4.034625, 0.196187], [0.278252, 0.0, 1.961882], [2.504248, 2.7825, 1.961882], [1.530375, 1.252125, 4.119951], [4.312875, 1.530375, 3.727576], [1.252125, 4.034625, 4.119951], [4.034625, 4.312875, 3.727576], [-0.278252, 0.0, 5.885645], [3.060752, 2.7825, 5.885645], [0.0, 0.0, 0.0], [2.7825, 2.7825, 0.0], [0.0, 0.0, 3.923763], [2.7825, 2.7825, 3.923763], [2.7825, 0.0, 1.961882], [0.0, 2.7825, 1.961882], [2.7825, 0.0, 5.885645], [0.0, 2.7825, 5.885645]]}, "structure_after_relaxing_A": {"symbols": ["O", "O", "O", "O", "O", "O", "O", "O", "O", "O", "O", "O", "Nb", "Nb", "Nb", "Nb", "Ag", "Ag", "Ag", "Ag"], "cell": [[5.565, 0.0, 0.0], [0.0, 5.565, 0.0], [0.0, 0.154142, 7.85181]], "positions": [[1.220509, 1.713551, 7.617476], [4.003009, 1.223091, 0.234334], [1.561991, 4.496051, 7.617476], [4.344491, 4.005591, 0.234334], [0.332326, 0.038535, 1.962952], [2.450174, 2.821035, 1.962952], [1.561991, 1.300162, 4.160239], [4.344491, 1.63648, 3.691571], [1.220509, 4.082662, 4.160239], [4.003009, 4.41898, 3.691571], [5.232674, 0.115606, 5.888857], [3.114826, 2.898106, 5.888857], [0.0, -0.0, -0.0], [2.7825, 2.7825, -0.0], [0.0, 0.077071, 3.925905], [2.7825, 2.859571, 3.925905], [2.775816, 0.038535, 1.962952], [0.006684, 2.821035, 1.962952], [2.789184, 0.115606, 5.888857], [-0.006684, 2.898106, 5.888857]]}}], "superlattice": {"thicknesses_A": {"AgNbO₃": 21.6, "Na₀.₅Ag₀.₅NbO₃": 25.4}, "atoms_held": [1, 3, 6, 8, 11, 14, 17, 20, 23, 26, 29, 31, 34, 36, 39, 42, 45, 48, 51, 53, 56, 59, 63, 66, 70, 73, 76, 79, 82, 85, 89, 92, 95, 98, 102, 105, 108, 111, 115, 118], "structure_before_relaxing_A": {"symbols": ["O", "O", "O", "O", "O", "O", "O", "O", "O", "O", "O", "O", "O", "O", "O", "O", "O", "O", "O", "O", "O", "O", "O", "O", "O", "O", "O", "O", "O", "O", "O", "O", "O", "Nb", "Nb", "Nb", "Nb", "Nb", "Nb", "Nb", "Nb", "Nb", "Nb", "Nb", "Ag", "Ag", "Ag", "Ag", "Ag", "Ag", "Ag", "Ag", "Ag", "Ag", "Ag", "O", "O", "O", "O", "O", "O", "O", "O", "O", "O", "O", "O", "O", "O", "O", "O", "O", "O", "O", "O", "O", "O", "O", "O", "O", "O", "O", "O", "O", "O", "O", "O", "O", "O", "O", "O", "O", "O", "O", "Nb", "Nb", "Nb", "Nb", "Nb", "Nb", "Nb", "Nb", "Nb", "Nb", "Nb", "Nb", "Nb", "Na", "Na", "Na", "Ag", "Ag", "Ag", "Na", "Na", "Na", "Na", "Ag", "Ag", "Ag"], "cell": [[5.565, 0.0, 0.0], [0.0, 5.565, 0.0], [0.0, 0.42389, 46.990954]], "positions": [[1.220509, 1.9833, 46.756621], [1.220509, 1.713551, 7.617476], [1.220509, 1.867693, 15.469286], [4.003009, 1.377233, 8.086144], [4.003009, 1.531375, 15.937954], [1.561991, 4.7658, 46.756621], [1.561991, 4.496051, 7.617476], [1.561991, 4.650193, 15.469286], [4.344491, 4.159733, 8.086144], [4.344491, 4.313875, 15.937954], [0.332326, 0.038535, 1.962952], [0.332326, 0.192677, 9.814762], [0.332326, 0.346819, 17.666572], [2.450174, 2.821035, 1.962952], [2.450174, 2.975177, 9.814762], [2.450174, 3.129319, 17.666572], [1.561991, 1.300162, 4.160239], [1.561991, 1.454304, 12.012049], [1.561991, 1.608446, 19.863859], [4.344491, 1.63648, 3.691571], [4.344491, 1.790622, 11.543381], [4.344491, 1.944764, 19.395191], [1.220509, 4.082662, 4.160239], [1.220509, 4.236804, 12.012049], [1.220509, 4.390946, 19.863859], [4.003009, 4.41898, 3.691571], [4.003009, 4.573122, 11.543381], [4.003009, 4.727264, 19.395191], [5.232674, 0.115606, 5.888857], [5.232674, 0.269748, 13.740667], [3.114826, 2.898106, 5.888857], [3.114826, 3.052248, 13.740667], [3.114826, 3.20639, 21.592477], [0.0, 0.0, 0.0], [0.0, 0.154142, 7.85181], [0.0, 0.308284, 15.70362], [2.7825, 2.936642, 7.85181], [2.7825, 3.090784, 15.70362], [0.0, 0.077071, 3.925905], [0.0, 0.231213, 11.777715], [0.0, 0.385355, 19.629525], [2.7825, 2.859571, 3.925905], [2.7825, 3.013713, 11.777715], [2.7825, 3.167855, 19.629525], [2.775816, 0.038535, 1.962952], [2.775816, 0.192677, 9.814762], [2.775816, 0.346819, 17.666572], [0.006684, 2.821035, 1.962952], [0.006684, 2.975177, 9.814762], [0.006684, 3.129319, 17.666572], [2.789184, 0.115606, 5.888857], [2.789184, 0.269748, 13.740667], [5.558316, 2.898106, 5.888857], [5.558316, 3.052248, 13.740667], [5.558316, 3.20639, 21.592477], [1.236414, 1.969997, 23.209988], [1.236414, 1.969997, 31.024904], [1.236414, 1.969996, 38.83982], [3.970526, 1.611901, 23.545121], [3.970526, 1.611901, 31.360037], [3.970526, 1.611901, 39.174953], [3.970526, 1.611901, 46.989869], [1.594474, 4.80088, 23.547291], [1.594474, 4.80088, 31.362207], [1.594474, 4.80088, 39.177123], [4.328586, 4.442784, 23.882424], [4.328586, 4.442784, 31.69734], [4.328586, 4.442784, 39.512256], [4.328586, 4.018894, 0.336218], [0.211048, 0.695194, 25.499935], [0.211048, 0.695194, 33.314851], [0.211048, 0.695194, 41.129767], [2.512507, 2.993664, 25.499935], [2.512507, 2.993664, 33.314851], [2.512507, 2.993664, 41.129767], [1.236414, 1.969997, 27.789882], [1.236414, 1.969997, 35.604798], [1.236414, 1.969996, 43.419714], [3.970526, 1.611901, 27.454749], [3.970526, 1.611901, 35.269665], [3.970526, 1.611901, 43.084581], [1.594474, 4.80088, 27.45258], [1.594474, 4.80088, 35.267496], [1.594474, 4.80088, 43.082412], [4.328586, 4.442785, 27.117446], [4.328586, 4.442784, 34.932362], [4.328586, 4.442784, 42.747278], [5.353952, 5.717587, 21.592477], [5.353952, 5.717586, 29.407393], [5.353952, 5.717586, 37.222309], [5.353952, 5.717587, 45.037225], [3.052493, 3.419118, 29.407393], [3.052493, 3.419118, 37.222309], [3.052493, 3.419118, 45.037225], [0.0, 0.423891, 23.546206], [0.0, 0.423891, 31.361122], [0.0, 0.423891, 39.176038], [2.7825, 3.206391, 23.546206], [2.7825, 3.206391, 31.361122], [2.7825, 3.206391, 39.176038], [2.7825, 2.7825, -0.0], [0.0, 0.423891, 27.453664], [0.0, 0.423891, 35.26858], [0.0, 0.423891, 43.083496], [2.7825, 3.206391, 27.453664], [2.7825, 3.206391, 35.26858], [2.7825, 3.206391, 43.083496], [2.802605, 0.404363, 25.499935], [2.802605, 0.404363, 33.314851], [2.802605, 0.404363, 41.129767], [0.031716, 3.17494, 25.499935], [0.031716, 3.17494, 33.314851], [0.031716, 3.17494, 41.129767], [2.762395, 0.443419, 21.592477], [2.762395, 0.443419, 29.407393], [2.762395, 0.443419, 37.222309], [2.762395, 0.443419, 45.037225], [5.533284, 3.237842, 29.407393], [5.533284, 3.237842, 37.222309], [5.533284, 3.237842, 45.037225]]}, "structure_after_relaxing_A": {"symbols": ["O", "O", "O", "O", "O", "O", "O", "O", "O", "O", "O", "O", "O", "O", "O", "O", "O", "O", "O", "O", "O", "O", "O", "O", "O", "O", "O", "O", "O", "O", "O", "O", "O", "Nb", "Nb", "Nb", "Nb", "Nb", "Nb", "Nb", "Nb", "Nb", "Nb", "Nb", "Ag", "Ag", "Ag", "Ag", "Ag", "Ag", "Ag", "Ag", "Ag", "Ag", "Ag", "O", "O", "O", "O", "O", "O", "O", "O", "O", "O", "O", "O", "O", "O", "O", "O", "O", "O", "O", "O", "O", "O", "O", "O", "O", "O", "O", "O", "O", "O", "O", "O", "O", "O", "O", "O", "O", "O", "O", "Nb", "Nb", "Nb", "Nb", "Nb", "Nb", "Nb", "Nb", "Nb", "Nb", "Nb", "Nb", "Nb", "Na", "Na", "Na", "Ag", "Ag", "Ag", "Na", "Na", "Na", "Na", "Ag", "Ag", "Ag"], "cell": [[5.565, 0.0, 0.0], [0.0, 5.565, 0.0], [0.0, 0.42389, 46.990954]], "positions": [[1.196973, 2.028789, 46.705024], [1.220509, 1.713551, 7.617476], [1.197958, 1.889808, 15.462053], [4.003009, 1.377233, 8.086144], [3.982374, 1.505048, 15.919251], [1.665011, 4.852928, 46.811706], [1.561991, 4.496051, 7.617476], [1.605967, 4.697728, 15.508003], [4.344491, 4.159733, 8.086144], [4.387116, 4.26193, 15.93899], [0.309475, 0.068282, 1.958208], [0.332326, 0.192677, 9.814762], [0.308881, 0.383373, 17.678459], [2.487186, 2.738418, 1.964094], [2.450174, 2.975177, 9.814762], [2.486001, 3.06401, 17.663997], [1.613584, 1.266883, 4.182402], [1.561991, 1.454304, 12.012049], [1.61113, 1.567026, 19.927895], [4.400784, 1.69899, 3.722453], [4.344491, 1.790622, 11.543381], [4.37448, 1.980089, 19.495959], [1.174574, 4.04913, 4.131318], [1.220509, 4.236804, 12.012049], [1.167262, 4.351153, 19.820784], [3.952463, 4.479466, 3.676454], [4.003009, 4.573122, 11.543381], [3.933071, 4.791187, 19.390483], [5.23919, 0.09571, 5.885261], [5.232674, 0.269748, 13.740667], [3.105777, 2.906888, 5.882922], [3.114826, 3.052248, 13.740667], [3.07209, 3.330321, 21.587313], [-0.006021, 0.190084, -0.008308], [0.0, 0.154142, 7.85181], [-0.162603, 0.281297, 15.744588], [2.7825, 2.936642, 7.85181], [2.621064, 3.110812, 15.671327], [0.041139, 0.26797, 3.926642], [0.0, 0.231213, 11.777715], [0.05775, 0.550998, 19.663117], [2.76669, 3.047101, 3.921975], [2.7825, 3.013713, 11.777715], [2.763758, 3.340167, 19.612879], [2.782005, 0.15159, 1.964195], [2.775816, 0.192677, 9.814762], [2.745177, 0.423758, 17.68771], [0.045492, 2.912816, 1.982548], [0.006684, 2.975177, 9.814762], [-0.029767, 3.139617, 17.694101], [2.816712, 0.158434, 5.921105], [2.789184, 0.269748, 13.740667], [5.543416, 2.946845, 5.915249], [5.558316, 3.052248, 13.740667], [5.497633, 3.212667, 21.593811], [1.181798, 2.027071, 23.213162], [1.236414, 1.969997, 31.024904], [1.2285, 2.012535, 38.853209], [3.920177, 1.603323, 23.638148], [3.970526, 1.611901, 31.360037], [3.973185, 1.605315, 39.202538], [3.956572, 1.589875, 47.103666], [1.619211, 4.857912, 23.45756], [1.594474, 4.80088, 31.362207], [1.654189, 4.86689, 39.151914], [4.349596, 4.435083, 23.852768], [4.328586, 4.442784, 31.69734], [4.372624, 4.420747, 39.513305], [4.416879, 3.960643, 0.261887], [0.24387, 0.668732, 25.495336], [0.211048, 0.695194, 33.314851], [0.259869, 0.646801, 41.135341], [2.465715, 3.076839, 25.497143], [2.512507, 2.993664, 33.314851], [2.513125, 3.043729, 41.132652], [1.185861, 2.015034, 27.791487], [1.236414, 1.969997, 35.604798], [1.189322, 2.010772, 43.403277], [3.917741, 1.585713, 27.408269], [3.970526, 1.611901, 35.269665], [3.92108, 1.562553, 42.997653], [1.617674, 4.844124, 27.493675], [1.594474, 4.80088, 35.267496], [1.648745, 4.837334, 43.163745], [4.350118, 4.427512, 27.102403], [4.328586, 4.442784, 34.932362], [4.388538, 4.400819, 42.773905], [5.260907, 5.870191, 21.593175], [5.341799, 5.72943, 29.398412], [5.353952, 5.717586, 37.222309], [5.311789, 5.796401, 45.045336], [3.058429, 3.385699, 29.404431], [3.052493, 3.419118, 37.222309], [3.09584, 3.243737, 45.033083], [0.011521, 0.277993, 23.564123], [0.0, 0.423891, 31.361122], [-0.143837, 0.40446, 39.203018], [2.738479, 3.059994, 23.523102], [2.7825, 3.206391, 31.361122], [2.627922, 3.255211, 39.160795], [2.829341, 2.986865, 0.010123], [-0.02997, 0.608412, 27.472459], [0.0, 0.423891, 35.26858], [-0.035512, 0.606057, 43.102207], [2.806363, 3.387763, 27.429397], [2.7825, 3.206391, 35.26858], [2.825173, 3.383353, 43.076491], [2.773969, 0.416946, 25.503124], [2.802605, 0.404363, 33.314851], [2.695483, 0.528377, 41.119844], [0.017919, 3.162614, 25.497471], [0.031716, 3.17494, 33.314851], [0.038641, 3.177632, 41.12738], [2.840949, 0.375568, 21.630854], [2.742975, 0.546653, 29.414916], [2.762395, 0.443419, 37.222309], [2.748146, 0.705783, 45.034065], [5.5532, 3.300814, 29.434011], [5.533284, 3.237842, 37.222309], [5.627232, 3.380104, 45.027749]]}}, "run_times": ["r²SCAN relaxation of a strained layer in the DFT code, 4 runs (20 atoms): 40 to 94 s each on 16 vCPUs (AMD EPYC, Intel Xeon).", "r²SCAN bands and permittivity of a strained layer in the DFT code, 2 runs (20 atoms): 125 to 169 s each on 16 vCPUs (Intel Xeon).", "r²SCAN, HSE06, dielectric-dependent hybrid and spin–orbit levels of a strained layer in the DFT code, 2 runs (20 atoms): 275 to 298 s each on 16 vCPUs (Intel Xeon).", "r²SCAN relaxation of the superlattice (120 atoms): 400 s on 16 vCPUs (Intel Xeon)."]}